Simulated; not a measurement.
{"formula": "RbVF4", "space_group": "Cmmm", "property": "lattice thermal conductivity", "of": {"temperature_K": 300}, "method": {"name": "harmonic phonons by finite displacements in r²SCAN+U", "program": "Our DFT code for the forces and phonopy 4.13 for the interpolation, with our own scripts for the force constants and sums", "known_error": "In our tests of r²SCAN, 11 of 136 crystals with a measured structure had an imaginary mode, and in 7 crystals whose lowest mode was at 20i to 73i cm⁻¹, VASP's lay within 9 cm⁻¹ of it."}, "notes": ["Wavevectors q are in the reciprocal axes of the conventional cell.", "The remaining notes are on the crystal's structure and ground state.", "In our tests on five chlorides and bromides, the gap in r²SCAN with a U was up to 1.5 eV too narrow. We have tested no fluoride, whose gap may be several eV too narrow.", "r²SCAN+U can choose the wrong magnetic order, or give one to a crystal that really has none.", "With a U, an order of the d orbitals can distort a crystal far more than it really does."], "caution": "Some of these results are doubtful; see the notes after them.", "values": {"conductivity_W_per_m_K": null}, "structure": {"cell": {"a": 5.5, "b": 5.529, "c": 6.426}, "sites": [["Rb", "2a", 0, 0, 0], ["V", "2c", 0.5, 0, 0.5], ["F", "4f", 0.25, 0.25, 0.5], ["F", "4l", 0, 0.5, 0.2054]], "relaxed_in": "r²SCAN+U (U = 1 eV on V)", "starting_structure": "a calculated one from the Materials Cloud three-dimensional crystals database, as copied in the data set Massive Atomic Diversity"}, "ground_state": {"method": "r²SCAN+U", "program": "our DFT code", "energy_above_hull_meV_per_atom": 28, "magnetic_order": "antiferromagnetic"}, "notes_on_the_results": {"notes": ["No conductivity was calculated, since the Boltzmann equation needs every phonon to be real.", "There are imaginary modes at 6 of the 8 wavevectors that were calculated. The lowest calculated mode is 924i cm⁻¹ at q = (1/2, 0, 1/4). It has 93% of its kinetic energy on F. F moves furthest. So the crystal, as calculated, would distort at 0 K. But the noise in the force constants is put at 0.40 eV/Å², far above the usual. With a Hubbard U that can mean that the slightest shifts rearrange the electrons, so that the forces aren't proportional to them. The size of that frequency then means little.", "With a Hubbard U, so large an imaginary mode, beside unusually noisy force constants, probably means that the electrons' calculated state is itself unstable, or nearly so, to an order of charges or orbitals that its cell or symmetry leaves out. It then doesn't show that the real crystal distorts. So none of its frequencies counts as a value.", "Its d or f orbitals are ordered, and how its modes split depends on which of their states the search found.", "The remaining notes are on the crystal's structure and ground state.", "The crystal's structure is within 0.1 Å of space group P4/mmm.", "The crystal's relaxation began in space group P4/mmm with 6 atoms in the primitive cell, and didn't keep that symmetry.", "The crystal lies 28 meV per atom above another structure of this formula, one built by analogy with a form of RbMnF₄, in space group Pbcm."]}, "run_times": {"this_property": ["Our DFT code, r²SCAN+U single point (12 atoms, 128 k-points, spin-polarised): 20 s on 4 vCPUs (AMD EPYC).", "Our DFT code, r²SCAN+U single point, 47 runs (spin-polarised): from 14 s (12 atoms, 128 k-points) to 2.2 min (24 atoms, 64 k-points) on 16 vCPUs (AMD EPYC), summing to 42 min.", "Our DFT code, PBEsol+U single point, 4 runs (12 atoms, spin-polarised): from 6 s to 9 s (both of those: 48 k-points) on 4 vCPUs, summing to 30 s.", "Our DFT code, PBEsol+U search for the lowest filling of the orbitals, 2 runs (12 atoms, 16 k-points, spin-polarised, light settings): 4 to 64 s each on 4 vCPUs.", "Our DFT code, PBEsol+U relaxation (12 atoms, 48 k-points, spin-polarised, 5 steps): 10 s on 4 vCPUs (AMD EPYC).", "Our DFT code, PBEsol+U relaxation (12 atoms, 200 k-points, spin-polarised, 2 steps): 9 s on 16 vCPUs (AMD EPYC).", "Our DFT code, PBEsol+U single point with band energies (12 atoms, 200 k-points, bands at 55 k-points, spin-polarised): 10 s on 16 vCPUs (AMD EPYC).", "Our DFT code, PBEsol+U single point with band energies (12 atoms, 200 k-points, bands at 27 k-points, spin-polarised): 17 s on 4 vCPUs (AMD EPYC).", "Our DFT code, PBEsol+U DFPT permittivity and Born charges with their ground state (12 atoms, 75 k-points, further k-points of its own for the field's response, spin-polarised): 34 s on 16 vCPUs (AMD EPYC).", "phonopy, phonon spectrum and thermal properties from given force constants (6 atoms): 2 s on 4 vCPUs (AMD EPYC).", "phonopy, phonon density of states from given force constants (6 atoms): 2 s on 4 vCPUs (AMD EPYC).", "Together these used 12 vCPU-hours."]}}